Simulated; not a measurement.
{"material": "amorphous Ge₃₉As₂₉Te₃₂", "nominal_atomic_percent": {"As": 29.0, "Ge": 39.0, "Te": 32.0}, "how_its_cells_were_made": "A learned potential (a NEP) cooled 6 melts of about 100 atoms (starting temperature 1200 K) at 0.7 K/ps, under 0.3 GPa, and another, PET-MAD, annealed them. VASP, in r²SCAN+rVV10 without spin, then relaxed each glass's atoms and volume at 0 K. The melts were cooled under a load, which was chosen to bring six trial glasses near their measured densities. So fast a quench leaves more disorder than a real glass has, and the composition may really crystallise or unmix.", "cells": 6, "density": {"method": "The volume that VASP's r²SCAN+rVV10 gave after the learned potential's quench.", "known_error": "It was about 4% under the measured density in 32 chalcogenide glasses and films.", "g_per_cm3": 5.29}, "thermal_conductivity": {"method": "Calculated by the harmonic theory of Allen and Feldman, in r²SCAN+rVV10 without spin, by our plane-wave PAW DFT code. That relaxed each cell's atoms again at its volume, to 0.003 eV/Å, and found its force constants by perturbation theory, at 300 eV and Γ. They were interpolated to 4×4×4 wavevectors. The long-ranged forces of the Born charges are left out in every cell, and the levels there are smeared by 0.05 eV. A mode's diffusivity sums its couplings to the others by the heat flux, and we gave that sum's delta function a Gaussian's standard deviation of 0.38 to 0.42 meV, which is four spacings of the lower half of the modes. The modes have Bose–Einstein statistics, and the structure is frozen at every temperature. Anharmonicity, the long free paths of sound waves, any electrons' heat and a film's interfaces are left out.", "known_error": "It usually reads low, and it failed its check on changes. For about 35 chalcogenide glasses and films at room temperature, it gave a median of about 0.75 of the measured value, and 0.6 to 1.15 for eight in ten. Most bulk selenides read about 0.7, as did Ge₂Sb₂Te₅, the best-measured film, while one laboratory's films and two Te-rich glasses mostly read high. It followed the changes among bulk Ge–Ga–Se glasses, but among like tellurides it did worse than assuming none. Other temperatures are unchecked, and many such glasses soften or crystallise below 600 K.", "numerical_tests": "In tests on about ten chalcogenide cells, another k-point moved the value at 300 K by up to 4%, and the recommended 500 eV by about 1% at most. Leaving out the Born charges' forces lowered it by 2 to 6%. VASP's force constants, with our own sum, gave 7% more in one cell. Twice the atoms moved GeSe₂'s by −1 ± 3%.", "at_300_k_w_per_m_k": 0.173, "its_standard_error_over_the_cells": 0.004, "by_cell_at_300_k_w_per_m_k": {"1": 0.171, "2": 0.164, "3": 0.185, "4": 0.163, "5": 0.182, "6": 0.171}, "thermal_diffusivity_at_300_k_mm2_per_s": 0.124, "by_temperature_w_per_m_k": {"100 K": 0.157, "150 K": 0.166, "200 K": 0.17, "250 K": 0.172, "300 K": 0.173, "400 K": 0.174, "500 K": 0.174, "600 K": 0.175}, "notes_on_the_results": {"cautions": ["Cell 1: Its response to a field was very uneven, or off by over 10% by the program's estimate, so it was run again without the field."]}}, "minimum_thermal_conductivity": {"method": "Cahill and Pohl's formula, for comparison, with the speeds of sound from Voigt's averages of VASP's r²SCAN+rVV10 elastic constants. For those a learned potential proposed how the ions follow a strain.", "known_error": "It reads high. For about 35 chalcogenides, the value at 300 K was a median 1.3 times the measured one, and 1.1 to 2.1 for eight in ten. Such cells' Young's moduli average about 14% under the measured ones, so the speeds are probably a little low.", "longitudinal_and_transverse_speeds_km_per_s": [2.86, 1.61], "at_300_k_w_per_m_k": 0.35, "at_high_temperature_w_per_m_k": 0.36}, "thermodynamics": {"method": "Our harmonic sums over the same r²SCAN+rVV10 modes of our DFT code, at constant volume.", "known_error": "They weren't checked against measurements. They leave out anharmonicity, expansion, the glass transition and the configurational entropy.", "heat_capacity_j_per_g_k": {"100 K": 0.198, "150 K": 0.233, "200 K": 0.25, "250 K": 0.258, "300 K": 0.263, "400 K": 0.268, "500 K": 0.27, "600 K": 0.271}, "vibrational_entropy_at_300_k_j_per_k_and_mole_of_atoms": 41.5, "zero_point_energy_mev_per_atom": 24.9}, "vibrations": {"method": "Our sums over the same harmonic r²SCAN+rVV10 modes and Allen–Feldman diffusivities of our DFT code, with the cells pooled. A participation ratio is 1 where all atoms share a mode's energy equally.", "known_error": "They weren't checked against measurements. In four cells of various glasses, VASP's wavenumbers agreed within about 5 cm⁻¹ (root mean square). So small a cell describes the lowest band poorly, and overstates a localised mode's participation ratio.", "columns": ["per cent of the modes", "their mean diffusivity in mm²/s", "per cent of the conductivity at 300 K", "their mean participation ratio at Γ"], "by_wavenumber_per_cm": {"0 to 20": [1.2, 0.76, 7.6, 0.14], "20 to 40": [7.1, 0.342, 20.4, 0.37], "40 to 60": [11.8, 0.24, 23.7, 0.41], "60 to 80": [12.7, 0.183, 19.3, 0.46], "80 to 100": [10.4, 0.138, 11.9, 0.46], "100 to 120": [6.5, 0.086, 4.6, 0.34], "120 to 140": [5.3, 0.055, 2.4, 0.25], "140 to 160": [6.1, 0.046, 2.3, 0.23], "160 to 180": [5.6, 0.031, 1.4, 0.19], "180 to 200": [7.2, 0.03, 1.7, 0.17], "200 to 220": [8.7, 0.032, 2.1, 0.2], "220 to 240": [7.9, 0.026, 1.6, 0.16], "240 to 260": [6.3, 0.019, 0.9, 0.12], "260 to 280": [2.7, 0.009, 0.2, 0.06], "280 to 300": [0.5, 0.001, 0.0, 0.03]}}, "run_times": ["r²SCAN+rVV10 relaxation, perturbation theory with a field and Allen–Feldman sums in our DFT code (97 atoms): 975 s on 16 vCPUs (AMD EPYC).", "r²SCAN+rVV10 relaxation, perturbation theory and Allen–Feldman sums in our DFT code, 6 runs (97 to 103 atoms): 796 to 1,083 s each on 16 vCPUs (AMD EPYC)."]}